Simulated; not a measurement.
{"formula": "NbBr5", "space_group": "P-1", "property": "relaxed structure and ground state", "method": {"name": "PBEsol", "program": "VASP 6.6.1", "in_general": "The crystal is relaxed with density functional theory in VASP, a plane-wave PAW code, using PBEsol, a GGA functional, with spin. DFT starts from a learned potential's guess (PET-MAD or PET-OMat) where that lies near the starting structure, and from the starting structure too where the guess goes far. A few collinear magnetic orders are tried wherever a moment survives, and the relaxation keeps the starting symmetry unless such an order lowers it. All this is at 0 K, for perfectly ordered crystals, without zero-point energy, spin–orbit coupling, a Hubbard U or long-range dispersion forces. VASP gives the energies, forces and stresses, and our own optimiser moves the atoms and the cell, with the stress corrected for the finite cutoff."}, "values": {"volume_Å3_per_atom": 31.6, "density_g_per_cm3": 4.31, "formation_energy_eV_per_atom": -0.856, "band_gap_eV": 1.57, "least_direct_gap_eV": 1.64, "magnetic_order": "none"}, "structure": {"cell": {"a": 6.612, "b": 7.141, "c": 9.636, "alpha": 108.99, "beta": 90.81, "gamma": 116.21}, "sites": [["Nb", "2i", 0.1041, 0.2186, 0.2219], ["Br", "2i", 0.0781, 0.8204, 0.5661], ["Br", "2i", 0.1224, 0.6223, 0.8527], ["Br", "2i", 0.2395, 0.1836, 0.9554], ["Br", "2i", 0.3035, 0.0051, 0.2463], ["Br", "2i", 0.4461, 0.5777, 0.3304]], "relaxed_in": "PBEsol", "starting_structure": "a measured one from the Crystallography Open Database", "before_relaxation": {"space_group": "P-1", "cell": {"a": 6.461, "b": 7.031, "c": 9.584, "alpha": 108.84, "beta": 90.89, "gamma": 116.16}, "sites": [["Nb", "2i", 0.1066, 0.2225, 0.2237], ["Br", "2i", 0.0778, 0.815, 0.5637], ["Br", "2i", 0.1233, 0.6183, 0.8526], ["Br", "2i", 0.2479, 0.1873, 0.9552], ["Br", "2i", 0.3074, 0.0057, 0.2482], ["Br", "2i", 0.4542, 0.5844, 0.3336]]}}, "measured": ["Measured at 215 K: a = 6.461 Å, b = 7.031 Å, c = 9.584 Å, α = 108.84°, β = 90.89° and γ = 116.16° (Tragl and Meyer, Zeitschrift für Kristallographie - New Crystal Structures 222, 161, 2007; COD 8102968). The relaxed volume is 4.4% larger. In the measured cell, the relaxed fractional coordinates put every atom within 0.06 Å of its measured place."], "notes_on_the_results": {"notes": ["Relaxed NbBr₅: space group P-1, 12 atoms in the primitive cell, 31.60 Å³ per atom, 4.31 g/cm³", "Neighbours: Nb has 6 Br at 2.42 to 2.70 Å [NbBr₆ octahedron, uneven bonds, angles 79 to 103°]. Br1 has 1 Nb at 2.42 Å. Br2 has 1 Nb at 2.46 Å. Br3 has 2 Nb at 2.69 and 2.70 Å (101° apart). Br4 has 1 Nb at 2.47 Å. Br5 has 1 Nb at 2.42 Å.", "The strongest bonds, judged by their lengths, form separate Nb₂Br₁₀ groups, and the shortest contact between those is Br–Br at 3.70 Å.", "Formation energy: −0.856 eV per atom, from bcc Nb (space group Im-3m) and solid Br₂ (space group Cmce).", "Magnetism: no moments survive from a start with parallel spins.", "Band gap (PBEsol): 1.57 eV, indirect, from a point near k = (0.15, −0.19, 0.1) to a point near k = (0.29, 0.19, −0.34). The least direct gap is 1.64 eV, at a point near k = (0.2, −0.19, 0.08). Here k is in the reciprocal axes of the conventional cell."]}, "run_times": {"this_calculation": ["VASP, PBEsol single point (12 atoms, 18 k-points, spin-polarised, light settings): 92 s on 16 vCPUs (Intel Xeon).", "The learned potential PET-OMat, finite-difference Hessian to precondition DFT's relaxation, 2 runs (12 atoms): 11 to 12 s each on 4 vCPUs (Intel Xeon).", "VASP, PBEsol relaxation, 2 runs (12 atoms): 4.2 min (18 k-points, 5 steps) and 4.5 min (60 k-points, 3 steps) on 16 vCPUs (Intel Xeon).", "VASP, PBEsol single point with band energies (12 atoms, 32 k-points, bands at 178 k-points): 4.6 min on 16 vCPUs (Intel Xeon).", "Together these used 4.0 vCPU-hours."]}}